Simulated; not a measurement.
{"material": "amorphous SiO₂/largely crystalline HfO₂ with an oxide layer of 50% In and 50% Th", "family": "dipole layers between amorphous silica and largely crystalline hafnia", "design": {"dopant": "Th", "codopant": "In", "share": 50}, "added_cations_1e14_per_cm2": {"In": 3.63, "Th": 3.63}, "method": "Learned potentials made this structure. NEP89 quenched the two films, and PET-MAD relaxed them, and then, with every mass set to 25 u, melted the middle of the stack at 5000 K, held it at 3200 K for 4.5 ps, cooled it to 1400 K in 9 ps and then to 100 K, and relaxed it. r²SCAN at 500 eV (PAW, Γ point, dipole correction) then relaxed it for up to 12 steps, towards 0.12 eV/Å. Atoms tagged 0 stayed where the potentials put them, and those tagged 2 moved as one body. The undoped stacks' and crystalline oxides' values were calculated beforehand in the DFT code, with the same PAW files. A threshold shift is the vacuum step of a blank, which is the same stack with a layer of HfO₂, less this stack's.", "check_against_measurements": "This method missed its check: for six elements, differences between mean shifts were 0.32 V off, where 0.25 was allowed and predicting no change gives 0.44. That supports a large change's direction, and not its size. The other quantities are unchecked. No measured shift was compared for In. No measured shift was compared for Th.", "limits": "There is no silicon channel, gate metal or fixed charge, and the layer was put at the interface by hand. The potentials have no explicit long-range electrostatics. PET-MAD's energies favour large dipoles more than r²SCAN's do, so it probably exaggerates differences between layers. The slab's free faces can set its gap. The melt's height is fixed by an assumed volume for each oxide, which the added thickness mostly repeats.", "note": "This is one small glass. Its step scatters from glass to glass by 0.6 to 1.2 V, depending on the layer, so only the mean of many is a prediction. A state's shares are as the DFT code divides it among the atoms, and another division would give other shares.", "zero_of_the_shifts": "The blank only adds HfO₂ to HfO₂, which should shift nothing, yet its vacuum step lies 0.26 ± 0.05 V from that of the stack with no layer, for an unknown cause. So the zero of these shifts is unsure by about that much, and those from the blank were mostly more negative than the measured ones. This layer's mean shift is negative from the blank and positive from the stack with no layer, so the calculation doesn't show which way it moves a threshold.", "threshold_shift_of_all_cells_V": {"mean": -0.2, "standard_error": 0.065, "cells": 126, "mean_from_the_stack_with_no_layer": 0.063}, "r2SCAN": {"vacuum_step_hafnia_less_silica_eV": 0.028, "slab_gap_eV": 2.253, "highest_filled_state_shares": {"Si": 0.0, "O": 0.95, "Hf": 0.05, "Th": 0.0, "In": 0.0}, "lowest_empty_state_shares": {"Si": 0.05, "O": 0.53, "Hf": 0.01, "Th": 0.0, "In": 0.4}, "threshold_shift_V": -0.989, "largest_force_left_eV_per_angstrom": 0.07, "dopants": {"In": {"effective_coordination_number": 4.08, "oxygen_bond_angstrom": 2.111, "share_of_its_oxygens_on_Si": 0.5, "share_of_its_oxygens_on_Hf": 0.62}, "Th": {"effective_coordination_number": 6.42, "oxygen_bond_angstrom": 2.374, "share_of_its_oxygens_on_Si": 0.19, "share_of_its_oxygens_on_Hf": 0.86}}, "Si_O_Si_bridges": 41, "oxygens_on_one_Si": 14, "O_O_bonds": 0}, "structure_from_the_learned_potentials": {"cell_angstrom": [10.5, 10.5, 29.0], "elements": "Si O Si O O Si Si O Si O O O O Si O Si O O O O Si O Si O O Si Si Si O O O O Si O O Si O O O Si O O O Si O Si O O O O O O O Si Si O O O O O O O Si Si Si O Si O O Si O O Hf Hf Hf Hf Hf O O O Hf Hf O Hf Hf O O O O O O Hf O O O O O O Hf Hf O Hf O O O O O O Hf O O O Hf O Hf O Hf Hf O O O O O Hf O Hf O O O O O Hf Hf O Hf Hf O O O O O O O O Th O O In O Th O O In Th O O O Th O In In O O O O O", "tags": "1111001010010000000001011110000101010010101000101011001100011111111100112221222221112211211212121111121211121212221211212212121212211221211121221111111111111111111111", "positions_angstrom": [[7.933, 5.244, 8.479], [5.099, 1.284, 15.121], [4.456, 8.153, 12.968], [0.831, 7.24, 12.422], [0.617, 8.298, 5.594], [5.634, 7.336, 8.275], [7.468, 4.237, 11.28], [6.863, 6.361, 8.725], [0.996, 7.534, 10.841], [8.092, 10.269, 7.671], [0.619, 5.64, 5.73], [4.965, 7.95, 9.59], [3.835, 1.949, 5.104], [0.667, 4.243, 6.56], [4.625, 6.351, 7.449], [8.202, 0.136, 6.076], [4.425, 3.103, 7.346], [7.179, 9.641, 5.264], [0.771, 4.534, 8.159], [8.822, 2.155, 8.305], [4.677, 1.736, 8.184], [8.232, 4.565, 9.908], [8.435, 2.931, 6.938], [2.884, 9.624, 9.33], [5.82, 7.435, 12.513], [4.688, 2.69, 11.156], [5.791, 1.888, 13.768], [1.352, 7.004, 6.19], [7.817, 1.752, 5.953], [5.42, 7.312, 5.103], [9.778, 3.491, 6.238], [0.574, 9.036, 10.317], [3.579, 0.453, 5.747], [7.443, 5.485, 12.268], [2.006, 3.444, 6.128], [3.604, 8.496, 10.233], [9.753, 10.49, 5.596], [1.272, 7.04, 7.824], [3.929, 9.058, 11.721], [5.799, 8.831, 5.669], [9.644, 6.426, 15.547], [2.869, 7.014, 5.642], [5.025, 1.622, 12.326], [7.788, 0.97, 8.719], [6.238, 1.427, 8.508], [0.658, 9.84, 6.092], [9.238, 6.016, 7.914], [2.009, 0.063, 5.537], [0.101, 6.429, 10.086], [0.725, 9.852, 7.701], [8.028, 0.542, 10.273], [1.706, 5.416, 14.363], [3.978, 0.544, 7.325], [3.627, 3.347, 5.95], [9.993, 3.326, 12.538], [1.137, 1.103, 9.614], [5.976, 8.555, 7.262], [4.214, 4.76, 5.351], [7.401, 4.099, 7.461], [3.376, 6.936, 13.248], [10.5, 9.09, 16.602], [4.11, 2.043, 9.745], [7.072, 6.715, 13.25], [0.226, 6.028, 8.55], [1.805, 6.89, 13.698], [3.354, 3.504, 11.708], [1.305, 10.058, 9.215], [8.277, 7.758, 13.387], [4.566, 9.791, 5.186], [4.319, 6.324, 5.846], [1.317, 8.061, 14.702], [2.549, 7.276, 10.436], [6.839, 4.347, 22.366], [9.426, 2.593, 23.464], [4.176, 9.596, 23.457], [6.146, 4.685, 15.925], [9.428, 9.593, 23.462], [8.279, 0.847, 23.89], [5.43, 6.094, 21.881], [2.708, 6.096, 22.076], [1.592, 4.346, 22.368], [9.605, 8.31, 14.797], [4.018, 4.408, 16.106], [4.809, 1.988, 19.849], [9.425, 6.092, 23.463], [5.47, 4.349, 23.84], [0.917, 7.762, 20.194], [1.385, 4.371, 20.248], [0.219, 7.848, 23.83], [5.943, 8.683, 17.99], [9.89, 3.95, 18.696], [1.592, 7.847, 22.36], [5.597, 2.642, 18.182], [8.278, 4.346, 23.892], [1.33, 2.929, 17.209], [0.219, 4.342, 23.838], [6.787, 7.924, 20.289], [1.395, 0.82, 20.283], [0.351, 9.666, 19.759], [6.786, 6.175, 19.339], [3.383, 7.533, 16.572], [6.841, 7.841, 22.362], [4.64, 9.008, 14.289], [2.705, 2.598, 22.08], [6.928, 1.148, 20.231], [7.849, 3.922, 16.636], [5.564, 3.527, 14.066], [0.181, 2.588, 21.882], [0.182, 5.921, 19.632], [7.96, 6.092, 22.07], [6.579, 6.158, 14.712], [5.426, 2.604, 21.881], [6.842, 0.846, 22.362], [2.705, 9.597, 22.069], [2.047, 9.09, 16.398], [5.468, 0.848, 23.829], [0.999, 2.611, 19.238], [6.92, 9.754, 19.409], [8.279, 7.839, 23.89], [7.278, 0.517, 17.662], [7.954, 2.598, 22.075], [3.029, 7.85, 23.887], [2.238, 2.531, 14.498], [4.176, 2.598, 23.466], [3.943, 6.855, 19.25], [1.59, 0.846, 22.362], [3.833, 10.199, 16.948], [3.029, 0.845, 23.888], [10.075, 3.467, 14.143], [0.178, 9.597, 21.876], [5.47, 7.847, 23.833], [9.173, 0.015, 17.137], [0.428, 1.377, 14.489], [3.028, 4.35, 23.897], [4.177, 6.097, 23.466], [3.396, 5.94, 17.614], [5.428, 9.592, 21.874], [8.949, 9.422, 19.047], [8.111, 9.272, 15.782], [6.858, 4.332, 20.132], [0.184, 6.092, 21.883], [5.768, 5.707, 17.616], [0.219, 0.841, 23.836], [7.952, 9.594, 22.08], [5.892, 9.7, 15.965], [8.738, 6.25, 19.064], [1.34, 5.834, 17.871], [1.617, 2.611, 10.794], [9.926, 1.252, 18.695], [7.901, 2.754, 18.71], [9.66, 1.549, 15.966], [8.439, 3.15, 12.027], [8.621, 0.554, 12.218], [10.277, 4.554, 16.279], [1.782, 0.371, 15.561], [3.078, 2.417, 18.98], [1.864, 9.374, 18.41], [3.316, 1.967, 16.582], [9.904, 10.183, 13.711], [3.324, 4.154, 13.898], [3.895, 8.864, 18.857], [0.045, 1.754, 12.354], [0.487, 4.133, 11.575], [4.778, 0.066, 19.548], [5.993, 3.63, 10.944], [7.216, 1.136, 13.657]]}, "structure_after_r2SCAN": {"cell_angstrom": [10.5, 10.5, 29.0], "elements": "Si O Si O O Si Si O Si O O O O Si O Si O O O O Si O Si O O Si Si Si O O O O Si O O Si O O O Si O O O Si O Si O O O O O O O Si Si O O O O O O O Si Si Si O Si O O Si O O Hf Hf Hf Hf Hf O O O Hf Hf O Hf Hf O O O O O O Hf O O O O O O Hf Hf O Hf O O O O O O Hf O O O Hf O Hf O Hf Hf O O O O O Hf O Hf O O O O O Hf Hf O Hf Hf O O O O O O O O Th O O In O Th O O In Th O O O Th O In In O O O O O", "tags": "1111001010010000000001011110000101010010101000101011001100011111111100112221222221112211211212121111121211121212221211212212121212211221211121221111111111111111111111", "positions_angstrom": [[7.942, 5.26, 8.45], [5.073, 1.222, 14.944], [4.365, 8.035, 12.882], [0.755, 7.18, 12.34], [0.617, 8.298, 5.594], [5.634, 7.336, 8.275], [7.47, 4.227, 11.204], [6.863, 6.361, 8.725], [0.94, 7.534, 10.782], [8.092, 10.269, 7.671], [0.619, 5.64, 5.73], [4.935, 7.929, 9.576], [3.835, 1.949, 5.104], [0.667, 4.243, 6.56], [4.625, 6.351, 7.449], [8.202, 0.136, 6.076], [4.425, 3.103, 7.346], [7.179, 9.641, 5.264], [0.771, 4.534, 8.159], [8.822, 2.155, 8.305], [4.677, 1.736, 8.184], [8.278, 4.576, 9.858], [8.435, 2.931, 6.938], [2.878, 9.587, 9.266], [5.733, 7.368, 12.373], [4.702, 2.712, 11.086], [5.82, 1.844, 13.641], [1.352, 7.004, 6.19], [7.817, 1.752, 5.953], [5.42, 7.312, 5.103], [9.778, 3.491, 6.238], [0.57, 9.063, 10.304], [3.579, 0.453, 5.747], [7.449, 5.474, 12.182], [2.006, 3.444, 6.128], [3.546, 8.447, 10.183], [9.753, 10.49, 5.596], [1.272, 7.04, 7.824], [3.809, 8.987, 11.682], [5.799, 8.831, 5.669], [9.584, 6.367, 15.266], [2.869, 7.014, 5.642], [5.046, 1.601, 12.198], [7.788, 0.97, 8.719], [6.238, 1.427, 8.508], [0.658, 9.84, 6.092], [9.232, 6.015, 7.828], [2.009, 0.063, 5.537], [-0.003, 6.475, 10.024], [0.725, 9.852, 7.701], [8.023, 0.494, 10.234], [1.596, 5.347, 14.274], [3.978, 0.544, 7.325], [3.627, 3.347, 5.95], [9.975, 3.284, 12.394], [1.204, 1.121, 9.543], [5.976, 8.555, 7.262], [4.214, 4.76, 5.351], [7.401, 4.099, 7.461], [3.31, 6.774, 13.113], [10.484, 9.018, 16.418], [4.083, 2.042, 9.706], [7.033, 6.731, 13.109], [0.198, 6.03, 8.518], [1.739, 6.8, 13.598], [3.379, 3.538, 11.63], [1.315, 10.065, 9.201], [8.204, 7.819, 13.171], [4.566, 9.791, 5.186], [4.319, 6.324, 5.846], [1.317, 8.032, 14.54], [2.477, 7.232, 10.339], [6.722, 4.225, 22.112], [9.309, 2.472, 23.211], [4.059, 9.474, 23.203], [6.126, 4.647, 15.71], [9.311, 9.472, 23.208], [8.162, 0.726, 23.636], [5.313, 5.973, 21.628], [2.591, 5.974, 21.823], [1.475, 4.225, 22.115], [9.588, 8.236, 14.615], [3.972, 4.356, 15.858], [4.744, 1.925, 19.602], [9.308, 5.971, 23.21], [5.353, 4.228, 23.587], [0.817, 7.642, 19.947], [1.293, 4.261, 20.001], [0.102, 7.727, 23.577], [5.863, 8.597, 17.774], [9.807, 3.838, 18.468], [1.475, 7.725, 22.107], [5.516, 2.536, 17.9], [8.161, 4.225, 23.639], [1.264, 2.864, 16.956], [0.102, 4.22, 23.584], [6.704, 7.819, 20.046], [1.31, 0.713, 20.034], [0.273, 9.552, 19.519], [6.678, 6.058, 19.139], [3.301, 7.421, 16.396], [6.724, 7.72, 22.108], [4.496, 8.874, 14.209], [2.588, 2.477, 21.827], [6.866, 1.059, 19.977], [7.804, 3.874, 16.408], [5.658, 3.476, 13.922], [0.064, 2.467, 21.629], [0.071, 5.807, 19.414], [7.843, 5.971, 21.817], [6.545, 6.192, 14.575], [5.309, 2.483, 21.627], [6.725, 0.725, 22.109], [2.588, 9.476, 21.815], [2.047, 9.039, 16.217], [5.351, 0.726, 23.576], [0.924, 2.503, 18.999], [6.872, 9.652, 19.183], [8.162, 7.718, 23.636], [7.222, 0.415, 17.427], [7.838, 2.477, 21.822], [2.912, 7.729, 23.634], [2.257, 2.448, 14.232], [4.059, 2.476, 23.213], [3.88, 6.758, 19.051], [1.473, 0.725, 22.109], [3.808, 10.138, 16.739], [2.912, 0.723, 23.634], [10.068, 3.388, 13.995], [0.061, 9.476, 21.623], [5.353, 7.725, 23.58], [9.133, -0.08, 16.912], [0.423, 1.334, 14.331], [2.911, 4.228, 23.644], [4.06, 5.975, 23.213], [3.324, 5.848, 17.432], [5.311, 9.471, 21.62], [8.874, 9.312, 18.818], [8.09, 9.174, 15.589], [6.726, 4.183, 19.884], [0.068, 5.97, 21.63], [5.67, 5.597, 17.425], [0.102, 0.72, 23.583], [7.835, 9.472, 21.826], [5.87, 9.641, 15.785], [8.618, 6.113, 18.818], [1.241, 5.745, 17.651], [1.646, 2.604, 10.766], [9.854, 1.145, 18.468], [7.816, 2.65, 18.452], [9.595, 1.465, 15.76], [8.411, 3.116, 11.931], [8.64, 0.44, 12.147], [10.229, 4.497, 16.107], [1.737, 0.346, 15.428], [3.006, 2.328, 18.739], [1.839, 9.265, 18.224], [3.273, 1.899, 16.372], [9.963, 10.121, 13.55], [3.269, 4.156, 13.774], [3.844, 8.778, 18.715], [0.041, 1.719, 12.184], [0.463, 4.122, 11.45], [4.715, 0.01, 19.322], [5.998, 3.648, 10.818], [7.209, 1.031, 13.534]]}, "run_times": ["melt and quench of 2 cells with the learned potential PET-MAD, 64 runs (166 atoms): 2,127 to 7,478 s each on 4 vCPUs (AMD EPYC, Intel Xeon).", "r²SCAN relaxation, 128 runs (166 atoms): 109 to 1,569 s each on 16 vCPUs (AMD EPYC, Intel Xeon).", "HSE06 single point, 4 runs (166 atoms): 486 to 1,029 s each on 16 vCPUs (AMD EPYC, Intel Xeon)."]}